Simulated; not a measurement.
{"formula": "TaV6W5", "space_group": "Immm", "property": "electric field gradients and quadrupole couplings", "method": {"name": "r²SCAN", "program": "dft", "known_error": "In our tests on 74 crystals, 83 quadrupole couplings of various elements lay typically 10% from the measured ones, and within 25% four times in five, though small ones can be far off."}, "notes": ["The gradients are for atoms at rest. Vzz is the tensor's principal value of largest size. A coupling is the size of eQVzz/h, for the isotope's tabulated quadrupole moment Q (Stone, IAEA, INDC(NDS)-0833, 2021). A site's number counts its element's sites in the structure's order.", "Spin–orbit coupling is left out, which can move the gradients at and beside Ta and W. In our tests it moved some heavy elements' by next to nothing, and Bi's in Bi₂Se₃ by over half.", "We haven't compared a gradient at W1, W2 and W3 with measurement, so the known error doesn't cover it."], "caution": "Some of these results are doubtful; see the notes after them.", "structure": {"cell": {"a": 4.351, "b": 6.161, "c": 13.078}, "sites": [["Ta", "2a", 0, 0, 0], ["V", "4h", 0, 0.2448, 0.5], ["V", "8l", 0, 0.2525, 0.1687], ["W", "2d", 0.5, 0, 0.5], ["W", "4i", 0, 0, 0.3328], ["W", "4j", 0.5, 0, 0.1656]], "relaxed_in": "r²SCAN", "starting_structure": "a calculated one from the Alexandria database"}, "values": {"sites": {"Ta": {"Vzz_1e21_V_per_m2": -2.42, "asymmetry": 0.89, "isotope": "181Ta", "quadrupole_coupling_size_MHz": 185, "highest_NQR_line_MHz": 36.4}, "V1": {"Vzz_1e21_V_per_m2": 0.82, "asymmetry": 0.26, "Vzz_axis": "along a", "isotope": "51V", "quadrupole_coupling_size_MHz": 1.03, "highest_NQR_line_MHz": 0.219}, "V2": {"Vzz_1e21_V_per_m2": 0.63, "asymmetry": 0.36, "Vzz_axis": "along its bonds to Ta and W", "isotope": "51V", "quadrupole_coupling_size_MHz": 0.791, "highest_NQR_line_MHz": 0.167}, "W1": {"Vzz_1e21_V_per_m2": 0.78, "asymmetry": 0.27}, "W2": {"Vzz_1e21_V_per_m2": -1.03, "asymmetry": 0.76}, "W3": {"Vzz_1e21_V_per_m2": -0.53, "asymmetry": 0.17}}}, "ground_state": {"method": "r²SCAN", "program": "dft", "energy_above_hull_meV_per_atom": 54, "magnetic_order": "none"}, "notes_on_the_results": {"notes": ["At V1, a coarser mesh of k-points changes the gradient by 6%.", "At V2, a coarser mesh of k-points changes the gradient by 8%.", "By Löwdin's projections, V1's d orbitals hold 3.99 electrons, and dxy + dx²−y² − (dxz + dyz)/2 − dz² is −0.02, with z along the axis of Vzz; V2's d orbitals hold 3.98 electrons, and dxy + dx²−y² − (dxz + dyz)/2 − dz² is −0.01, with z along the axis of Vzz. These counts move charge from anions to cations, so they compare only between sites with like neighbours, and to about 0.03 electron. A positive imbalance makes Vzz more positive, but uneven p orbitals, which aren't counted, often outweigh it.", "At Ta, W1, W2 and W3, a coarser mesh of k-points may change the gradient by up to a quarter, or by 0.04 × 10²¹ V/m² where it is small.", "Where the asymmetry is near 1, Vzz's sign and axis say little."]}, "run_times": {"this_property": ["r²SCAN single point with electric field gradients (12 atoms, 1,125 k-points): 14 s on 16 vCPUs (AMD EPYC).", "r²SCAN single point with electric field gradients (12 atoms, 480 k-points): 20 s on 4 vCPUs (AMD EPYC).", "r²SCAN single point (12 atoms, 480 k-points): 37 s on 4 vCPUs (AMD EPYC).", "Together these used 7.5 vCPU-minutes."]}}